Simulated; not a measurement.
{"formula": "BaAg2MgF6", "space_group": "P2_1/c", "property": "refractive index and optical absorption", "method": {"name": "r²SCAN by independent particles, moved to HSE06's gap, without excitons, local fields, phonons or spin–orbit coupling", "program": "dft", "known_error": "In our tests on 54 crystals with direct gaps over 1.2 eV, it missed the refractive index measured below the gap by 3% on average, while Abbe numbers were about a quarter too high, and absorption near the edge was often only half the measured."}, "notes": ["The onsets rest on HSE06's gap, which is too narrow in such halides, and leave out excitons, which lower a real edge and so take back part of that error. In our tests on five, that gap lay from 1.5 eV under the measured edge of absorption to 0.3 above it.", "The remaining notes are on the crystal's structure and ground state.", "r²SCAN puts Cu's and Ag's filled d levels too high, so such a compound's gap is typically 1 to 2 eV too narrow, and can close."], "caution": "Some of these results are doubtful; see the notes after them.", "values": {"refractive_index_at_long_wavelengths": 1.58, "electronic_permittivity": 2.51, "refractive_index_at_589_nm": 1.6, "refractive_index_at_589_nm_by_polarisation": {"at 14° from c": 1.59, "along b": 1.6, "at 21° from a": 1.6}, "birefringence_at_long_wavelengths": 0.011, "birefringence_at_589_nm": 0.013, "abbe_number": 59, "onset_of_direct_absorption_at_1_per_μm_eV": 4.94, "onset_above_band_gap_eV": 0.78, "onset_of_direct_absorption_at_10_per_μm_eV": 7.11, "direct_absorption_at_589_nm_per_μm": 0, "efficiency_of_an_ideal_solar_cell_0.5_μm_thick_by_direct_absorption_percent": 0.0}, "structure": {"cell": {"a": 5.823, "b": 6.224, "c": 10.258, "beta": 125.16}, "sites": [["Ag", "4e", 0.2503, 0.045, 0.7374], ["Ba", "2a", 0, 0, 0], ["Mg", "2d", 0.5, 0, 0.5], ["F", "4e", 0.1666, 0.1056, 0.2892], ["F", "4e", 0.2499, 0.6509, 0.0376], ["F", "4e", 0.4542, 0.2371, 0.1005]], "relaxed_in": "r²SCAN", "starting_structure": "a calculated one from the Alexandria database"}, "ground_state": {"method": "r²SCAN", "program": "dft", "energy_above_hull_meV_per_atom": 77, "magnetic_order": "none"}, "notes_on_the_results": {"notes": ["Every transition is moved up by 1.45 eV, which makes the least direct gap 4.27 eV, as in HSE06. The band gap in HSE06 is 4.16 eV, and without phonons nothing is absorbed between the two.", "The transition across r²SCAN's least direct gap, at Γ, is weak: its Kane energy 2|p|²/m is 0.02 eV, as a mean over polarisations. The first transition at that point whose mean Kane energy is 1 eV or more lies 2.58 eV higher.", "Direct absorption that is under 1 per μm, but can still matter in a thick piece, begins at the least direct gap of 4.27 eV.", "Some polarisation reaches 1 per μm at 4.79 eV, and at 5.25 eV all of them do, a spread of 0.45 eV. The first polarisation lies at 6° from a and the last nearly perpendicular to the ab plane, 87° apart.", "Up to 11 eV, the mean ε₂, smoothed by 0.1 eV, has peaks of 2.4 at 9.2 eV and 1.8 at 10.7 eV.", "Spin–orbit coupling, which is left out, narrows the band gap by 0.07 eV, and may move the onsets by as much."]}, "run_times": {"this_property": ["HSE06 single point with band energies (20 atoms, 36 k-points, bands at 7 k-points): 37 s on 16 vCPUs (AMD EPYC).", "r²SCAN single point with independent-particle optics (20 atoms, 60 k-points, 174 bands, k·p interpolation between the k-points): 2.0 min on 4 vCPUs (AMD EPYC).", "r²SCAN single point with independent-particle optics (20 atoms, 60 k-points, 1 k-point for the optics, 43 empty bands): 41 s on 4 vCPUs (AMD EPYC).", "Together these used 21 vCPU-minutes."]}}